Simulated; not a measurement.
{"formula": "RuIr6Ga", "space_group": "P4/mmm", "property": "relaxed structure and formation energy", "method": {"name": "r²SCAN", "program": "dft", "known_error": "On alloys and other crystals with few anions or none in our tests, it missed measured formation enthalpies by 0.05 eV per atom and volumes by 1.5% on average. Its competing phases and elements may have used any of our builds. Put on one zero, their energies agreed within 0.13 meV per atom in nine of ten, but about one magnetic run in fifty ended in another state."}, "notes": ["A learned potential took the relaxation's first steps, and DFT finished it. No distortion of lower symmetry was looked for, except any that an order of spins or orbitals brings, so the crystal may be unstable against one.", "The values with spin–orbit coupling rest on a further run, with no atom moved. All the others leave it out.", "The hull is built from a list of measured and predicted phases of these elements, in the same method. Most of those were relaxed by a learned potential and then loosely by DFT, which in a few left the potential's cell as it was.", "In our tests the cohesive energies of 22 transition metals missed by 0.4 eV per atom on average, and a compound carries its elements' errors in proportion.", "The states at the Fermi level are averaged over about 0.1 eV.", "A label such as Ir1 counts that element's sites, in the structure's order.", "The formation energy is relative to hcp Ru, fcc Ir and α-Ga.", "Our list of phases has no other structure of this formula, so none was compared."], "structure": {"cell": {"a": 3.832, "c": 7.686}, "sites": [["Ru", "1a", 0, 0, 0], ["Ir", "1c", 0.5, 0.5, 0], ["Ir", "1d", 0.5, 0.5, 0.5], ["Ir", "4i", 0, 0.5, 0.2444], ["Ga", "1b", 0, 0, 0.5]], "relaxed_in": "r²SCAN", "before_relaxation": {"source": "a calculated one from the Alexandria database", "space_group": "P4/mmm", "cell": {"a": 3.867, "c": 7.751}, "sites": [["Ru", "1a", 0, 0, 0], ["Ir", "1c", 0.5, 0.5, 0], ["Ir", "1d", 0.5, 0.5, 0.5], ["Ir", "4i", 0, 0.5, 0.244], ["Ga", "1b", 0, 0, 0.5]]}}, "values": {"formation_energy_eV_per_atom": -0.11, "energy_above_hull_meV_per_atom": 32, "cohesive_energy_eV_per_atom": 6.6, "band_gap_eV": 0.0, "states_at_fermi_level_per_eV_per_atom": 0.56, "unenhanced_sommerfeld_coefficient_mJ_per_K2_per_mol_of_atoms": 1.32, "density_g_per_cm3": 19.48, "volume_Å3_per_atom": 14.11, "magnetic_order": "none", "formation_energy_with_spin_orbit_eV_per_atom": -0.108, "band_gap_with_spin_orbit_eV": 0.0, "states_at_fermi_level_with_spin_orbit_per_eV_per_atom": 0.58, "dimensions_of_bonding": 3, "is_polar": false, "nearest_neighbours_Å": {"Ir–Ir": 2.68, "Ru–Ir": 2.68, "Ir–Ga": 2.71}, "neighbours": {"Ru": "12 Ir (8 at 2.68 and 4 at 2.71 Å) [cuboctahedron]", "Ir1": "8 Ir at 2.68 Å and 4 Ru at 2.71 Å [cuboctahedron]", "Ir2": "4 Ga at 2.71 Å and 8 Ir at 2.74 Å [cuboctahedron]", "Ir3": "2 Ru at 2.68 Å, 8 Ir (2 at 2.68, 4 at 2.71 and 2 at 2.74 Å) and 2 Ga at 2.74 Å [cuboctahedron]", "Ga": "12 Ir (4 at 2.71 and 8 at 2.74 Å) [cuboctahedron]"}, "shortest_distances_of_other_pairs_Å": {"Ru–Ru": 3.83, "Ga–Ga": 3.83, "Ru–Ga": 3.84}, "lowest_mixture_of_other_formulas": [{"formula": "RuIr5", "space_group": "Cmmm", "share_of_atoms": 0.375, "formation_energy_eV_per_atom": -0.038, "structure_is_from": "Alexandria"}, {"formula": "RuIr8", "space_group": "I4/mmm", "share_of_atoms": 0.375, "formation_energy_eV_per_atom": -0.03, "structure_is_from": "Alexandria"}, {"formula": "RuIr5Ga6", "space_group": "Immm", "share_of_atoms": 0.25, "formation_energy_eV_per_atom": -0.467, "structure_is_from": "Alexandria"}], "energy_above_that_mixture_meV_per_atom": 32}, "notes_on_the_results": {"notes": ["No lower state came from starting with parallel or opposed spins."]}, "run_times": {"relaxation_and_ground_state": ["The learned potential PET-MAD, first guess at the structure, which DFT may not use (8 atoms): 14 s on 4 vCPUs (AMD EPYC).", "r²SCAN single point, 12 runs: from 7 s (8 atoms, 300 k-points, light settings) to 25 s (16 atoms, 196 k-points, spin-polarised, light settings) on 4 vCPUs (AMD EPYC), summing to 2.6 min.", "r²SCAN single point (16 atoms, 192 k-points, spin-polarised, light settings): 11 s on 16 vCPUs (AMD EPYC).", "r²SCAN relaxation (8 atoms, 384 k-points, 5 steps): 15 s on 4 vCPUs (AMD EPYC).", "r²SCAN relaxation (8 atoms, 810 k-points, 3 steps): 9 s on 16 vCPUs (AMD EPYC).", "r²SCAN single point with band energies (8 atoms, 384 k-points, bands at 175 k-points): 19 s on 4 vCPUs (AMD EPYC).", "r²SCAN single point with density of states (8 atoms, 216 k-points, 1,728-point k-mesh for the density of states): 16 s on 4 vCPUs (AMD EPYC).", "r²SCAN+SOC single point with density of states (8 atoms, 216 k-points, 1,728-point k-mesh for the density of states): 17 s on 16 vCPUs (AMD EPYC).", "Together these used 25 vCPU-minutes."]}}